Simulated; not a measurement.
{"formula": "AgCuIn2Te4", "space_group": "I-4", "property": "large polarons", "method": {"name": "r²SCAN+rVV10, by Fröhlich's model and Feynman's solution of it, from the band masses, the Born charges and the vibrations at Γ, with the response to a field in r²SCAN", "program": "dft", "known_error": "In our tests on six simple semiconductors and halides, the electrons' coupling lay within 20% of the value that follows from measurements in five (listed by Devreese, arXiv:cond-mat/0004497) and was half of it in CuCl (whose measured phonon we took from memory), and holes, edges of d or f bands and compounds of Pb, Bi or Po weren't tested."}, "notes": ["Spin–orbit coupling is left out. Where an edge is made of the levels of In or Te, other than s levels, it can change that carrier's mass severalfold, and the other values change with the mass.", "Masses are in electron masses, at the polar phonons' energy from each band edge, and α is the Fröhlich coupling. The model leaves out short-range forces, which can trap a carrier whatever its α.", "The remaining notes are on the crystal's structure and ground state.", "The ground state's two gaps alone don't show whether spin–orbit coupling has inverted the bands.", "r²SCAN+rVV10 puts Cu's and Ag's filled d levels too high, so such a compound's gap is typically 0.6 to 1.1 eV too narrow, and can close.", "With spin–orbit coupling a gap in r²SCAN+rVV10 is usually too narrow, unless the bands are inverted, so it needn't be nearer the real one than the gap without."], "caution": "Some of these results are doubtful; see the notes after them.", "values": {"electron_frohlich_coupling": 0.095, "electron_polaron_binding_meV": 1.9, "electron_polaron_mass_m_e": 0.056, "hole_frohlich_coupling": 0.284, "hole_polaron_binding_meV": 5.8, "hole_polaron_mass_m_e": 0.54, "mean_longitudinal_polar_phonon_meV": 20}, "structure": {"cell": {"a": 6.316, "c": 12.662}, "sites": [["Ag", "2a", 0, 0, 0], ["Cu", "2c", 0, 0.5, 0.25], ["In", "2b", 0, 0, 0.5], ["In", "2d", 0, 0.5, 0.75], ["Te", "8g", 0.2304, 0.2637, 0.1308]], "relaxed_in": "r²SCAN+rVV10", "starting_structure": "a calculated one from the Materials Project"}, "ground_state": {"method": "r²SCAN+rVV10", "program": "dft", "energy_above_hull_meV_per_atom": 3, "magnetic_order": "none"}, "notes_on_the_results": {"notes": ["ε∞ is 11.03 and ε₀ is 13.3, and 1/ε∞ − 1/ε₀, as a mean over directions, is 0.0157. The longitudinal polar modes that screen most lie at about 21 meV.", "Electrons, at Γ: the conductivity mass is 0.055, and α uses ⟨√m⟩² = 0.053. Summed over the polar modes, α is 0.09, and with a mean phonon of 20 meV the length √(ħ/2mω) is 59.9 Å. The polaron is bound by 1.9 meV, and its mass is 0.056.", "Holes, at Γ: the conductivity mass is 0.52, and α uses ⟨√m⟩² = 0.48, over 3 bands. Summed over the polar modes, α is 0.28, and with a mean phonon of 20 meV the length √(ħ/2mω) is 19.9 Å. The polaron is bound by 5.8 meV, and its mass is 0.54. By direction and band, the masses run from about 0.048 to 2.5 or more, so one mass stands for them only roughly.", "Each band within 0.12 eV of an edge is calculated out to 0.4 Å⁻¹ from it, and interpolated smoothly between the calculated directions. The conductivity mass is from the carriers' mean squared speed in those bands, by Boltzmann's weights. Their kT is set to two fifths of the phonons' energy, so that a parabolic band's current would be carried at that energy.", "For the coupling and the range of masses, a band is taken as a parabola in each direction, which understates α and the polaron's mass where it flattens further out. Where it doesn't reach the phonons' energy, the parabola is fitted where it comes nearest to that, and is rough. In the coupling, a split-off band counts by its Boltzmann factor at 300 K, or is left out if it's over 0.04 eV away and flat in some direction. A polaron's mass is the conductivity mass times the factor that Feynman's whole solution gives for the ellipsoid that best fits its band.", "With so narrow a calculated gap, ε∞ and a light band's mass can be far off, and the polarons' values with them.", "Spin–orbit coupling may invert the bands, and these values, which leave it out, could then be far off."]}, "run_times": {"this_property": ["r²SCAN+rVV10 finite-difference Γ-point phonons with their ground state (8 atoms, 144 k-points): 2.1 min on 16 vCPUs (AMD EPYC).", "r²SCAN DFPT permittivity and Born charges with their ground state (8 atoms, 144 k-points, further k-points of its own for the field's response): 2.1 min on 16 vCPUs (AMD EPYC).", "r²SCAN+rVV10 single point with band energies, 2 runs (8 atoms, 5×5×5 k-mesh): 25 s (bands at 49 k-points) and 54 s (bands at 169 k-points) on 4 vCPUs.", "Together these used 72 vCPU-minutes."]}}